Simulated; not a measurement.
{"material": "amorphous La₀.₈Be₀.₂O₁.₄ on 4H-SiC", "family": "amorphous insulators on GaN and silicon carbide", "design": {"channel": "4H-SiC", "host": "La", "guest": "Be", "share": 0.2, "nitrogen": 0}, "what": "one periodic stack of amorphous La₀.₈Be₀.₂O₁.₄ and 4H-SiC(0001), with two interfaces", "formula": "Be8La32C120H24O68Si120", "method": "Quenched from the melt with the learned potential PET-MAD, and partly relaxed in r²SCAN with the channel's inner planes held. The barriers use this stack's line-up, HSE06 edges for the channel, and dielectric-dependent PBE0 edges for the vibrating glass. The channel is two mirrored halves, whose backs are capped with hydrogen and face each other across a gap.", "check_against_measurements": {"summary": "Barriers for holes were compared with 18 photoemission values from three groups, mostly of simple oxides on GaN. A change of insulator within one group's values was 0.63 eV off, against 1.03 eV for predicting no change, but among the metal oxides alone it was hardly better than predicting no change. Barriers for electrons failed the same check (1.6 eV off, no better than no change), and oxynitrides, the interface's own dipole and the other properties are unchecked.", "properties": {"barrier for holes": {"bar": "missed, with an error in a change of 0.63 eV, where 0.5 was allowed and predicting no change gives 1.03", "least_change_taken_as_resolved": "0.65 eV"}}, "failed": {"barrier for electrons": "an error in a change of 1.63 eV, against a bar of 0.50 and 1.60 for predicting no change"}}, "known_limit": "Against 12 measured cases on GaN and SiC, ten of this method's conduction edges were within about 0.8 eV, as often high as low. MgO's was about 3 eV too low, and that of an oxide of Al and Ti 1.5 eV too high. So a change in the barrier for electrons between insulators was no better than predicting none.", "caveats": ["By our own rule, a cell is partly crystallised if its cations' strongest Bragg peak is over half a perfect crystal's. Glassy ones have 0.15 to 0.4 of it, and some lie between.", "The hybrid's gaps of these glasses can miss those of real films by about 2 eV either way. Silica's is 9.9 eV against a measured 8.9 (Afanas'ev and Stesmans, 2000), and MgO's barriers on GaN are 2.3 eV for holes and 0.1 for electrons, against a measured 1.2 and 2.8 (Supardan and colleagues, 2019)."], "quench_ps": 13.8, "partly_crystallised": false, "strongest_bragg_peak_of_the_cations": 0.194, "barriers_ev": {"electrons": 0.343, "holes": 1.755}, "r2scan_gap_at_one_k_point_ev": 1.648, "largest_force_left_ev_angstrom": 0.128, "structure_from_learned_potential": {"lattice_angstrom": [[9.228, 5.328, 0.0], [-9.228, 5.328, 0.0], [0.0, 0.0, 46.597]], "sites_fractional": [["Si", 0.0056, 0.5015, 0.5882], ["Si", 0.1702, 0.8352, 0.5884], ["Si", 0.0005, 0.9984, 0.5879], ["Si", 0.1601, 0.3259, 0.5883], ["Si", 0.3359, 0.6764, 0.5891], ["Si", 0.3344, 0.1661, 0.5895], ["Si", 0.4977, 0.5019, 0.5905], ["Si", 0.6685, 0.8372, 0.5886], ["Si", 0.4999, 0.0018, 0.5886], ["Si", 0.6729, 0.3378, 0.5891], ["Si", 0.8356, 0.665, 0.5886], ["Si", 0.8337, 0.1691, 0.5832], ["C", 0.1688, 0.6693, 0.5743], ["C", 0.3347, 0.0015, 0.5743], ["C", 0.1677, 0.1648, 0.5746], ["C", 0.3298, 0.5014, 0.5766], ["C", 0.5029, 0.8368, 0.5746], ["C", 0.5022, 0.3359, 0.5762], ["C", 0.6673, 0.6679, 0.5757], ["C", 0.8351, 0.0007, 0.5739], ["C", 0.6649, 0.1679, 0.5744], ["C", 0.8374, 0.5006, 0.5745], ["C", 0.0017, 0.8328, 0.5749], ["C", 0.001, 0.3348, 0.5732], ["Si", 0.1671, 0.6672, 0.5342], ["Si", 0.3334, 0.0003, 0.5342], ["Si", 0.1672, 0.1662, 0.5343], ["Si", 0.3327, 0.5005, 0.5351], ["Si", 0.5001, 0.8335, 0.5343], ["Si", 0.5004, 0.334, 0.5351], ["Si", 0.6664, 0.6665, 0.5348], ["Si", 0.8336, 1.0, 0.5336], ["Si", 0.6659, 0.1668, 0.5338], ["Si", 0.8339, 0.5002, 0.5343], ["Si", 0.0005, 0.8331, 0.5343], ["Si", 0.0003, 0.3338, 0.5333], ["C", 0.1667, 0.5, 0.5207], ["C", 0.3333, 0.8333, 0.5207], ["C", 0.1667, 1.0, 0.5207], ["C", 0.3333, 0.3333, 0.5207], ["C", 0.5, 0.6667, 0.5207], ["C", 0.5, 0.1667, 0.5207], ["C", 0.6667, 0.5, 0.5207], ["C", 0.8333, 0.8333, 0.5207], ["C", 0.6667, 1.0, 0.5207], ["C", 0.8333, 0.3333, 0.5207], ["C", 0.0, 0.6667, 0.5207], ["C", 0.0, 0.1667, 0.5207], ["Si", 0.1667, 0.5, 0.48], ["Si", 0.3333, 0.8333, 0.48], ["Si", 0.1667, 1.0, 0.48], ["Si", 0.3333, 0.3333, 0.48], ["Si", 0.5, 0.6667, 0.48], ["Si", 0.5, 0.1667, 0.48], ["Si", 0.6667, 0.5, 0.48], ["Si", 0.8333, 0.8333, 0.48], ["Si", 0.6667, 1.0, 0.48], ["Si", 0.8333, 0.3333, 0.48], ["Si", 0.0, 0.6667, 0.48], ["Si", 0.0, 0.1667, 0.48], ["C", 0.1667, 0.6667, 0.4665], ["C", 0.3333, 0.0, 0.4665], ["C", 0.1667, 0.1667, 0.4665], ["C", 0.3333, 0.5, 0.4665], ["C", 0.5, 0.8333, 0.4665], ["C", 0.5, 0.3333, 0.4665], ["C", 0.6667, 0.6667, 0.4665], ["C", 0.8333, 0.0, 0.4665], ["C", 0.6667, 0.1667, 0.4665], ["C", 0.8333, 0.5, 0.4665], ["C", 0.0, 0.8333, 0.4665], ["C", 0.0, 0.3333, 0.4665], ["Si", 0.1667, 0.6667, 0.426], ["Si", 0.3333, 0.0, 0.426], ["Si", 0.1667, 0.1667, 0.426], ["Si", 0.3333, 0.5, 0.426], ["Si", 0.5, 0.8333, 0.426], ["Si", 0.5, 0.3333, 0.426], ["Si", 0.6667, 0.6667, 0.426], ["Si", 0.8333, 0.0, 0.426], ["Si", 0.6667, 0.1667, 0.426], ["Si", 0.8333, 0.5, 0.426], ["Si", 0.0, 0.8333, 0.426], ["Si", 0.0, 0.3333, 0.426], ["C", 1.0, 0.5, 0.4126], ["C", 0.1667, 0.8333, 0.4126], ["C", 0.0, 0.0, 0.4126], ["C", 0.1667, 0.3333, 0.4126], ["C", 0.3333, 0.6667, 0.4126], ["C", 0.3333, 0.1667, 0.4126], ["C", 0.5, 0.5, 0.4126], ["C", 0.6667, 0.8333, 0.4126], ["C", 0.5, 1.0, 0.4126], ["C", 0.6667, 0.3333, 0.4126], ["C", 0.8333, 0.6667, 0.4126], ["C", 0.8333, 0.1667, 0.4126], ["Si", 1.0, 0.5, 0.372], ["Si", 0.1667, 0.8333, 0.372], ["Si", 0.0, 0.0, 0.372], ["Si", 0.1667, 0.3333, 0.372], ["Si", 0.3333, 0.6667, 0.372], ["Si", 0.3333, 0.1667, 0.372], ["Si", 0.5, 0.5, 0.372], ["Si", 0.6667, 0.8333, 0.372], ["Si", 0.5, 1.0, 0.372], ["Si", 0.6667, 0.3333, 0.372], ["Si", 0.8333, 0.6667, 0.372], ["Si", 0.8333, 0.1667, 0.372], ["C", 0.1667, 0.6667, 0.3584], ["C", 0.3333, 0.0, 0.3584], ["C", 0.1667, 0.1667, 0.3584], ["C", 0.3333, 0.5, 0.3584], ["C", 0.5, 0.8333, 0.3584], ["C", 0.5, 0.3333, 0.3584], ["C", 0.6667, 0.6667, 0.3584], ["C", 0.8333, 0.0, 0.3584], ["C", 0.6667, 0.1667, 0.3584], ["C", 0.8333, 0.5, 0.3584], ["C", 0.0, 0.8333, 0.3584], ["C", 0.0, 0.3333, 0.3584], ["H", 0.1667, 0.6667, 0.3355], ["H", 0.3333, 0.0, 0.3355], ["H", 0.1667, 0.1667, 0.3355], ["H", 0.3333, 0.5, 0.3355], ["H", 0.5, 0.8333, 0.3355], ["H", 0.5, 0.3333, 0.3355], ["H", 0.6667, 0.6667, 0.3355], ["H", 0.8333, 0.0, 0.3355], ["H", 0.6667, 0.1667, 0.3355], ["H", 0.8333, 0.5, 0.3355], ["H", 0.0, 0.8333, 0.3355], ["H", 0.0, 0.3333, 0.3355], ["Si", 0.0042, 0.5038, 0.9984], ["Si", 0.1655, 0.8382, 0.0026], ["Si", 0.9999, 0.9999, 0.9997], ["Si", 0.1685, 0.3359, 0.0001], ["Si", 0.3351, 0.6824, 0.0013], ["Si", 0.3358, 0.1728, 0.9996], ["Si", 0.497, 0.5027, 0.9996], ["Si", 0.6652, 0.8351, 0.9982], ["Si", 0.4974, 0.005, 0.0006], ["Si", 0.6658, 0.3363, 0.001], ["Si", 0.8315, 0.6676, 0.9989], ["Si", 0.8324, 0.1676, 0.9981], ["C", 0.1648, 0.6698, 0.0144], ["C", 0.3334, 0.0061, 0.0142], ["C", 0.1676, 0.1687, 0.013], ["C", 0.3325, 0.5079, 0.0126], ["C", 0.5041, 0.8417, 0.0138], ["C", 0.4996, 0.3381, 0.0139], ["C", 0.665, 0.6682, 0.0124], ["C", 0.8329, 0.0015, 0.0122], ["C", 0.6671, 0.1688, 0.0131], ["C", 0.8355, 0.5025, 0.0123], ["C", 0.9965, 0.8334, 0.0138], ["C", 0.0001, 0.3344, 0.0121], ["Si", 0.1658, 0.6664, 0.0545], ["Si", 0.3337, 0.0017, 0.0545], ["Si", 0.1669, 0.1668, 0.0539], ["Si", 0.3332, 0.5015, 0.0538], ["Si", 0.5013, 0.8351, 0.0542], ["Si", 0.4998, 0.3342, 0.0542], ["Si", 0.6664, 0.6669, 0.0535], ["Si", 0.833, 0.0002, 0.0534], ["Si", 0.667, 0.1666, 0.0539], ["Si", 0.8341, 0.5007, 0.0536], ["Si", 0.9988, 0.8331, 0.0542], ["Si", 0.9997, 0.3333, 0.0534], ["C", 0.1667, 0.5, 0.0674], ["C", 0.3333, 0.8333, 0.0674], ["C", 0.1667, 1.0, 0.0674], ["C", 0.3333, 0.3333, 0.0674], ["C", 0.5, 0.6667, 0.0674], ["C", 0.5, 0.1667, 0.0674], ["C", 0.6667, 0.5, 0.0674], ["C", 0.8333, 0.8333, 0.0674], ["C", 0.6667, 1.0, 0.0674], ["C", 0.8333, 0.3333, 0.0674], ["C", 0.0, 0.6667, 0.0674], ["C", 0.0, 0.1667, 0.0674], ["Si", 0.1667, 0.5, 0.1081], ["Si", 0.3333, 0.8333, 0.1081], ["Si", 0.1667, 1.0, 0.1081], ["Si", 0.3333, 0.3333, 0.1081], ["Si", 0.5, 0.6667, 0.1081], ["Si", 0.5, 0.1667, 0.1081], ["Si", 0.6667, 0.5, 0.1081], ["Si", 0.8333, 0.8333, 0.1081], ["Si", 0.6667, 1.0, 0.1081], ["Si", 0.8333, 0.3333, 0.1081], ["Si", 0.0, 0.6667, 0.1081], ["Si", 0.0, 0.1667, 0.1081], ["C", 0.1667, 0.6667, 0.1216], ["C", 0.3333, 0.0, 0.1216], ["C", 0.1667, 0.1667, 0.1216], ["C", 0.3333, 0.5, 0.1216], ["C", 0.5, 0.8333, 0.1216], ["C", 0.5, 0.3333, 0.1216], ["C", 0.6667, 0.6667, 0.1216], ["C", 0.8333, 0.0, 0.1216], ["C", 0.6667, 0.1667, 0.1216], ["C", 0.8333, 0.5, 0.1216], ["C", 0.0, 0.8333, 0.1216], ["C", 0.0, 0.3333, 0.1216], ["Si", 0.1667, 0.6667, 0.1621], ["Si", 0.3333, 0.0, 0.1621], ["Si", 0.1667, 0.1667, 0.1621], ["Si", 0.3333, 0.5, 0.1621], ["Si", 0.5, 0.8333, 0.1621], ["Si", 0.5, 0.3333, 0.1621], ["Si", 0.6667, 0.6667, 0.1621], ["Si", 0.8333, 0.0, 0.1621], ["Si", 0.6667, 0.1667, 0.1621], ["Si", 0.8333, 0.5, 0.1621], ["Si", 0.0, 0.8333, 0.1621], ["Si", 0.0, 0.3333, 0.1621], ["C", 1.0, 0.5, 0.1755], ["C", 0.1667, 0.8333, 0.1755], ["C", 0.0, 0.0, 0.1755], ["C", 0.1667, 0.3333, 0.1755], ["C", 0.3333, 0.6667, 0.1755], ["C", 0.3333, 0.1667, 0.1755], ["C", 0.5, 0.5, 0.1755], ["C", 0.6667, 0.8333, 0.1755], ["C", 0.5, 1.0, 0.1755], ["C", 0.6667, 0.3333, 0.1755], ["C", 0.8333, 0.6667, 0.1755], ["C", 0.8333, 0.1667, 0.1755], ["Si", 1.0, 0.5, 0.2161], ["Si", 0.1667, 0.8333, 0.2161], ["Si", 0.0, 0.0, 0.2161], ["Si", 0.1667, 0.3333, 0.2161], ["Si", 0.3333, 0.6667, 0.2161], ["Si", 0.3333, 0.1667, 0.2161], ["Si", 0.5, 0.5, 0.2161], ["Si", 0.6667, 0.8333, 0.2161], ["Si", 0.5, 1.0, 0.2161], ["Si", 0.6667, 0.3333, 0.2161], ["Si", 0.8333, 0.6667, 0.2161], ["Si", 0.8333, 0.1667, 0.2161], ["C", 0.1667, 0.6667, 0.2297], ["C", 0.3333, 0.0, 0.2297], ["C", 0.1667, 0.1667, 0.2297], ["C", 0.3333, 0.5, 0.2297], ["C", 0.5, 0.8333, 0.2297], ["C", 0.5, 0.3333, 0.2297], ["C", 0.6667, 0.6667, 0.2297], ["C", 0.8333, 0.0, 0.2297], ["C", 0.6667, 0.1667, 0.2297], ["C", 0.8333, 0.5, 0.2297], ["C", 0.0, 0.8333, 0.2297], ["C", 0.0, 0.3333, 0.2297], ["H", 0.1667, 0.6667, 0.2526], ["H", 0.3333, 0.0, 0.2526], ["H", 0.1667, 0.1667, 0.2526], ["H", 0.3333, 0.5, 0.2526], ["H", 0.5, 0.8333, 0.2526], ["H", 0.5, 0.3333, 0.2526], ["H", 0.6667, 0.6667, 0.2526], ["H", 0.8333, 0.0, 0.2526], ["H", 0.6667, 0.1667, 0.2526], ["H", 0.8333, 0.5, 0.2526], ["H", 0.0, 0.8333, 0.2526], ["H", 0.0, 0.3333, 0.2526], ["O", 0.8253, 0.8822, 0.9104], ["O", 0.681, 0.8573, 0.6234], ["Be", 0.269, 0.8874, 0.7028], ["La", 0.202, 0.5416, 0.7305], ["O", 0.6581, 0.0383, 0.7453], ["La", 0.0826, 0.6401, 0.8725], ["O", 0.1874, 0.3328, 0.9646], ["La", 0.0371, 0.4155, 0.8042], ["O", 0.4592, 0.6168, 0.6855], ["O", 0.5827, 0.2849, 0.8554], ["O", 0.2002, 0.3015, 0.7251], ["La", 0.2525, 0.4948, 0.652], ["O", 0.0761, 0.476, 0.6863], ["O", 0.0225, 0.4965, 0.6226], ["O", 0.8572, 0.5689, 0.9008], ["O", 0.3171, 0.8061, 0.7241], ["O", 0.4901, 0.9989, 0.6235], ["O", 0.9325, 0.7402, 0.679], ["O", 0.7779, 0.722, 0.7924], ["La", 0.7767, 0.9643, 0.7902], ["O", 0.6241, 0.4358, 0.7975], ["O", 0.9545, 0.3601, 0.7523], ["O", 0.5058, 0.5571, 0.8463], ["O", 0.2516, 0.3026, 0.7978], ["O", 0.8302, 0.1656, 0.9626], ["Be", 0.1987, 0.2322, 0.6954], ["O", 0.4754, 0.0108, 0.9647], ["La", 0.9251, 0.7913, 0.7263], ["La", 0.0378, 0.8048, 0.8081], ["La", 0.7177, 0.5402, 0.8457], ["O", 0.8238, 0.1646, 0.9023], ["O", 0.3584, 0.1951, 0.9635], ["O", 0.4886, 0.5104, 0.6251], ["Be", 0.3444, 0.3374, 0.9501], ["O", 0.018, 0.5053, 0.9631], ["O", 0.045, 0.2547, 0.8394], ["O", 0.189, 0.8412, 0.6234], ["La", 0.8983, 0.5218, 0.6604], ["La", 0.1858, 0.1126, 0.7577], ["O", 0.5509, 0.1794, 0.921], ["O", 0.7325, 0.5408, 0.7459], ["La", 0.4977, 0.457, 0.7147], ["La", 0.2669, 0.4019, 0.868], ["O", 0.529, 0.9979, 0.8749], ["La", 0.3739, 0.0968, 0.8888], ["Be", 0.5063, 0.1821, 0.9529], ["O", 0.3415, 0.2501, 0.6846], ["O", 0.6562, 0.453, 0.6797], ["La", 0.0132, 0.1509, 0.9308], ["La", 0.4991, 0.7887, 0.8539], ["La", 0.4283, 0.5678, 0.7936], ["La", 0.6521, 0.6568, 0.9283], ["La", 0.698, 0.2804, 0.7621], ["La", 0.3766, 0.8879, 0.7735], ["La", 0.4194, 0.2069, 0.816], ["La", 0.1358, 0.9796, 0.6586], ["La", 0.5541, 0.8935, 0.7003], ["O", 0.9368, 0.0084, 0.7462], ["La", 0.2603, 0.5558, 0.9326], ["O", 0.2621, 0.824, 0.918], ["Be", 0.3061, 0.8496, 0.9518], ["O", 0.7481, 0.9651, 0.8426], ["O", 0.4867, 0.7131, 0.9058], ["O", 0.0327, 0.03, 0.8083], ["O", 0.2459, 0.5928, 0.8459], ["O", 0.9869, 0.9911, 0.6227], ["O", 0.3317, 0.1577, 0.6243], ["O", 0.3388, 0.7265, 0.967], ["O", 0.1722, 0.9542, 0.7087], ["O", 0.3453, 0.9115, 0.6718], ["O", 0.8389, 0.6556, 0.6231], ["Be", 0.3427, 0.8627, 0.6373], ["O", 0.1315, 0.3019, 0.6225], ["O", 0.0534, 0.1544, 0.6793], ["O", 0.9375, 0.5315, 0.8309], ["O", 0.4348, 0.1463, 0.7662], ["O", 0.9593, 0.7835, 0.8564], ["O", 0.4459, 0.5924, 0.7465], ["O", 0.1769, 0.8488, 0.9678], ["O", 0.6501, 0.3207, 0.9661], ["O", 0.5255, 0.8183, 0.8009], ["O", 0.7619, 0.9001, 0.6851], ["La", 0.8547, 0.0895, 0.6468], ["O", 0.1302, 0.0362, 0.9046], ["La", 0.6149, 0.9718, 0.9247], ["La", 0.5195, 0.2092, 0.6587], ["O", 0.7162, 0.1416, 0.6812], ["O", 0.3182, 0.3608, 0.917], ["O", 0.1078, 0.8607, 0.7626], ["O", 0.8282, 0.6676, 0.9636], ["La", 0.8278, 0.3735, 0.929], ["Be", 0.1355, 0.1908, 0.8214], ["Be", 0.7137, 0.5716, 0.7776], ["O", 0.3399, 0.707, 0.6242], ["O", 0.2268, 0.6104, 0.7797], ["O", 0.6895, 0.3359, 0.6238], ["O", 0.4767, 0.4895, 0.964], ["La", 0.9608, 0.9922, 0.865], ["O", 0.7687, 0.2076, 0.8028], ["La", 0.9079, 0.1732, 0.7181], ["O", 0.0055, 0.9944, 0.9647], ["La", 0.6829, 0.683, 0.6557], ["La", 0.0223, 0.8207, 0.9304], ["La", 0.7475, 0.1832, 0.8546], ["O", 0.0792, 0.456, 0.8993], ["O", 0.6528, 0.8267, 0.9631], ["O", 0.2967, 0.9465, 0.8162], ["O", 0.2419, 0.1814, 0.8497]]}, "structure_after_r2scan": {"lattice_angstrom": [[9.228, 5.328, 0.0], [-9.228, 5.328, 0.0], [0.0, 0.0, 46.597]], "sites_fractional": [["Si", 0.0045, 0.5005, 0.5882], ["Si", 0.1694, 0.8323, 0.5882], ["Si", 0.0026, 0.9958, 0.5882], ["Si", 0.1594, 0.3221, 0.5884], ["Si", 0.3341, 0.6721, 0.5889], ["Si", 0.3336, 0.1627, 0.5899], ["Si", 0.4967, 0.4988, 0.5905], ["Si", 0.6656, 0.8324, 0.5888], ["Si", 0.4969, 0.996, 0.5883], ["Si", 0.673, 0.3357, 0.5892], ["Si", 0.8352, 0.6624, 0.5889], ["Si", 0.8333, 0.1673, 0.5782], ["C", 0.1679, 0.6667, 0.5742], ["C", 0.3342, 0.9992, 0.5742], ["C", 0.1676, 0.1625, 0.5747], ["C", 0.3284, 0.4979, 0.5766], ["C", 0.5017, 0.8331, 0.5745], ["C", 0.5018, 0.3331, 0.5766], ["C", 0.6668, 0.6654, 0.5759], ["C", 0.8348, 0.9992, 0.5747], ["C", 0.664, 0.1644, 0.5746], ["C", 0.8366, 0.4985, 0.5745], ["C", 0.0008, 0.8302, 0.575], ["C", 0.0007, 0.3331, 0.5732], ["Si", 0.1668, 0.6671, 0.5342], ["Si", 0.3329, 0.9995, 0.5343], ["Si", 0.1678, 0.1657, 0.5344], ["Si", 0.3326, 0.4997, 0.5352], ["Si", 0.4994, 0.8323, 0.5343], ["Si", 0.5004, 0.3338, 0.5353], ["Si", 0.666, 0.6657, 0.535], ["Si", 0.8337, 0.999, 0.5332], ["Si", 0.6648, 0.1662, 0.5332], ["Si", 0.8338, 0.5003, 0.5344], ["Si", 0.0009, 0.8327, 0.5345], ["Si", 0.001, 0.3344, 0.5328], ["C", 0.1667, 0.5, 0.5207], ["C", 0.3333, 0.8333, 0.5207], ["C", 0.1667, 1.0, 0.5207], ["C", 0.3333, 0.3333, 0.5207], ["C", 0.5, 0.6667, 0.5207], ["C", 0.5, 0.1667, 0.5207], ["C", 0.6667, 0.5, 0.5207], ["C", 0.8333, 0.8333, 0.5207], ["C", 0.6667, 1.0, 0.5207], ["C", 0.8333, 0.3333, 0.5207], ["C", 0.0, 0.6667, 0.5207], ["C", 0.0, 0.1667, 0.5207], ["Si", 0.1667, 0.5, 0.48], ["Si", 0.3333, 0.8333, 0.48], ["Si", 0.1667, 1.0, 0.48], ["Si", 0.3333, 0.3333, 0.48], ["Si", 0.5, 0.6667, 0.48], ["Si", 0.5, 0.1667, 0.48], ["Si", 0.6667, 0.5, 0.48], ["Si", 0.8333, 0.8333, 0.48], ["Si", 0.6667, 1.0, 0.48], ["Si", 0.8333, 0.3333, 0.48], ["Si", 0.0, 0.6667, 0.48], ["Si", 0.0, 0.1667, 0.48], ["C", 0.1667, 0.6667, 0.4665], ["C", 0.3333, 0.0, 0.4665], ["C", 0.1667, 0.1667, 0.4665], ["C", 0.3333, 0.5, 0.4665], ["C", 0.5, 0.8333, 0.4665], ["C", 0.5, 0.3333, 0.4665], ["C", 0.6667, 0.6667, 0.4665], ["C", 0.8333, 0.0, 0.4665], ["C", 0.6667, 0.1667, 0.4665], ["C", 0.8333, 0.5, 0.4665], ["C", 0.0, 0.8333, 0.4665], ["C", 0.0, 0.3333, 0.4665], ["Si", 0.1667, 0.6667, 0.426], ["Si", 0.3333, 0.0, 0.426], ["Si", 0.1667, 0.1667, 0.426], ["Si", 0.3333, 0.5, 0.426], ["Si", 0.5, 0.8333, 0.426], ["Si", 0.5, 0.3333, 0.426], ["Si", 0.6667, 0.6667, 0.426], ["Si", 0.8333, 0.0, 0.426], ["Si", 0.6667, 0.1667, 0.426], ["Si", 0.8333, 0.5, 0.426], ["Si", 0.0, 0.8333, 0.426], ["Si", 0.0, 0.3333, 0.426], ["C", 1.0, 0.5, 0.4126], ["C", 0.1667, 0.8333, 0.4126], ["C", 0.0, 0.0, 0.4126], ["C", 0.1667, 0.3333, 0.4126], ["C", 0.3333, 0.6667, 0.4126], ["C", 0.3333, 0.1667, 0.4126], ["C", 0.5, 0.5, 0.4126], ["C", 0.6667, 0.8333, 0.4126], ["C", 0.5, 1.0, 0.4126], ["C", 0.6667, 0.3333, 0.4126], ["C", 0.8333, 0.6667, 0.4126], ["C", 0.8333, 0.1667, 0.4126], ["Si", 1.0, 0.5, 0.372], ["Si", 0.1667, 0.8333, 0.372], ["Si", 0.0, 0.0, 0.372], ["Si", 0.1667, 0.3333, 0.372], ["Si", 0.3333, 0.6667, 0.372], ["Si", 0.3333, 0.1667, 0.372], ["Si", 0.5, 0.5, 0.372], ["Si", 0.6667, 0.8333, 0.372], ["Si", 0.5, 1.0, 0.372], ["Si", 0.6667, 0.3333, 0.372], ["Si", 0.8333, 0.6667, 0.372], ["Si", 0.8333, 0.1667, 0.372], ["C", 0.1667, 0.6667, 0.3584], ["C", 0.3333, 0.0, 0.3584], ["C", 0.1667, 0.1667, 0.3584], ["C", 0.3333, 0.5, 0.3584], ["C", 0.5, 0.8333, 0.3584], ["C", 0.5, 0.3333, 0.3584], ["C", 0.6667, 0.6667, 0.3584], ["C", 0.8333, 0.0, 0.3584], ["C", 0.6667, 0.1667, 0.3584], ["C", 0.8333, 0.5, 0.3584], ["C", 0.0, 0.8333, 0.3584], ["C", 0.0, 0.3333, 0.3584], ["H", 0.1667, 0.6667, 0.3355], ["H", 0.3333, 0.0, 0.3355], ["H", 0.1667, 0.1667, 0.3355], ["H", 0.3333, 0.5, 0.3355], ["H", 0.5, 0.8333, 0.3355], ["H", 0.5, 0.3333, 0.3355], ["H", 0.6667, 0.6667, 0.3355], ["H", 0.8333, 0.0, 0.3355], ["H", 0.6667, 0.1667, 0.3355], ["H", 0.8333, 0.5, 0.3355], ["H", 0.0, 0.8333, 0.3355], ["H", 0.0, 0.3333, 0.3355], ["Si", 0.0023, 0.5003, 0.9983], ["Si", 0.1642, 0.8348, 0.0026], ["Si", 0.9984, 0.9966, 0.9997], ["Si", 0.1669, 0.3322, 0.0005], ["Si", 0.334, 0.6791, 0.0015], ["Si", 0.3345, 0.169, 0.0001], ["Si", 0.4962, 0.4994, 0.0005], ["Si", 0.6644, 0.8314, 0.9982], ["Si", 0.4963, 0.0016, 0.001], ["Si", 0.6637, 0.3324, 0.0007], ["Si", 0.8308, 0.6642, 0.9986], ["Si", 0.8311, 0.1647, 0.9986], ["C", 0.1635, 0.6669, 0.0144], ["C", 0.332, 0.0027, 0.0145], ["C", 0.1663, 0.1654, 0.0132], ["C", 0.3313, 0.505, 0.0129], ["C", 0.5033, 0.8385, 0.0139], ["C", 0.4988, 0.3349, 0.0143], ["C", 0.6649, 0.6657, 0.0125], ["C", 0.8317, 0.9985, 0.0123], ["C", 0.6659, 0.1663, 0.0133], ["C", 0.8336, 0.4991, 0.0122], ["C", 0.9955, 0.8307, 0.0137], ["C", 0.9992, 0.332, 0.0124], ["Si", 0.1654, 0.6658, 0.0544], ["Si", 0.3333, 0.0011, 0.0545], ["Si", 0.1665, 0.166, 0.0539], ["Si", 0.3328, 0.5012, 0.0539], ["Si", 0.5013, 0.8346, 0.0542], ["Si", 0.4998, 0.3336, 0.0543], ["Si", 0.6666, 0.6665, 0.0535], ["Si", 0.8327, 0.9995, 0.0533], ["Si", 0.6667, 0.1661, 0.0539], ["Si", 0.8337, 0.5, 0.0534], ["Si", 0.9985, 0.8324, 0.0541], ["Si", 0.9996, 0.3329, 0.0534], ["C", 0.1667, 0.5, 0.0674], ["C", 0.3333, 0.8333, 0.0674], ["C", 0.1667, 1.0, 0.0674], ["C", 0.3333, 0.3333, 0.0674], ["C", 0.5, 0.6667, 0.0674], ["C", 0.5, 0.1667, 0.0674], ["C", 0.6667, 0.5, 0.0674], ["C", 0.8333, 0.8333, 0.0674], ["C", 0.6667, 1.0, 0.0674], ["C", 0.8333, 0.3333, 0.0674], ["C", 0.0, 0.6667, 0.0674], ["C", 0.0, 0.1667, 0.0674], ["Si", 0.1667, 0.5, 0.1081], ["Si", 0.3333, 0.8333, 0.1081], ["Si", 0.1667, 1.0, 0.1081], ["Si", 0.3333, 0.3333, 0.1081], ["Si", 0.5, 0.6667, 0.1081], ["Si", 0.5, 0.1667, 0.1081], ["Si", 0.6667, 0.5, 0.1081], ["Si", 0.8333, 0.8333, 0.1081], ["Si", 0.6667, 1.0, 0.1081], ["Si", 0.8333, 0.3333, 0.1081], ["Si", 0.0, 0.6667, 0.1081], ["Si", 0.0, 0.1667, 0.1081], ["C", 0.1667, 0.6667, 0.1216], ["C", 0.3333, 0.0, 0.1216], ["C", 0.1667, 0.1667, 0.1216], ["C", 0.3333, 0.5, 0.1216], ["C", 0.5, 0.8333, 0.1216], ["C", 0.5, 0.3333, 0.1216], ["C", 0.6667, 0.6667, 0.1216], ["C", 0.8333, 0.0, 0.1216], ["C", 0.6667, 0.1667, 0.1216], ["C", 0.8333, 0.5, 0.1216], ["C", 0.0, 0.8333, 0.1216], ["C", 0.0, 0.3333, 0.1216], ["Si", 0.1667, 0.6667, 0.1621], ["Si", 0.3333, 0.0, 0.1621], ["Si", 0.1667, 0.1667, 0.1621], ["Si", 0.3333, 0.5, 0.1621], ["Si", 0.5, 0.8333, 0.1621], ["Si", 0.5, 0.3333, 0.1621], ["Si", 0.6667, 0.6667, 0.1621], ["Si", 0.8333, 0.0, 0.1621], ["Si", 0.6667, 0.1667, 0.1621], ["Si", 0.8333, 0.5, 0.1621], ["Si", 0.0, 0.8333, 0.1621], ["Si", 0.0, 0.3333, 0.1621], ["C", 1.0, 0.5, 0.1755], ["C", 0.1667, 0.8333, 0.1755], ["C", 0.0, 0.0, 0.1755], ["C", 0.1667, 0.3333, 0.1755], ["C", 0.3333, 0.6667, 0.1755], ["C", 0.3333, 0.1667, 0.1755], ["C", 0.5, 0.5, 0.1755], ["C", 0.6667, 0.8333, 0.1755], ["C", 0.5, 1.0, 0.1755], ["C", 0.6667, 0.3333, 0.1755], ["C", 0.8333, 0.6667, 0.1755], ["C", 0.8333, 0.1667, 0.1755], ["Si", 1.0, 0.5, 0.2161], ["Si", 0.1667, 0.8333, 0.2161], ["Si", 0.0, 0.0, 0.2161], ["Si", 0.1667, 0.3333, 0.2161], ["Si", 0.3333, 0.6667, 0.2161], ["Si", 0.3333, 0.1667, 0.2161], ["Si", 0.5, 0.5, 0.2161], ["Si", 0.6667, 0.8333, 0.2161], ["Si", 0.5, 1.0, 0.2161], ["Si", 0.6667, 0.3333, 0.2161], ["Si", 0.8333, 0.6667, 0.2161], ["Si", 0.8333, 0.1667, 0.2161], ["C", 0.1667, 0.6667, 0.2297], ["C", 0.3333, 0.0, 0.2297], ["C", 0.1667, 0.1667, 0.2297], ["C", 0.3333, 0.5, 0.2297], ["C", 0.5, 0.8333, 0.2297], ["C", 0.5, 0.3333, 0.2297], ["C", 0.6667, 0.6667, 0.2297], ["C", 0.8333, 0.0, 0.2297], ["C", 0.6667, 0.1667, 0.2297], ["C", 0.8333, 0.5, 0.2297], ["C", 0.0, 0.8333, 0.2297], ["C", 0.0, 0.3333, 0.2297], ["H", 0.1667, 0.6667, 0.2526], ["H", 0.3333, 0.0, 0.2526], ["H", 0.1667, 0.1667, 0.2526], ["H", 0.3333, 0.5, 0.2526], ["H", 0.5, 0.8333, 0.2526], ["H", 0.5, 0.3333, 0.2526], ["H", 0.6667, 0.6667, 0.2526], ["H", 0.8333, 0.0, 0.2526], ["H", 0.6667, 0.1667, 0.2526], ["H", 0.8333, 0.5, 0.2526], ["H", 0.0, 0.8333, 0.2526], ["H", 0.0, 0.3333, 0.2526], ["O", 0.8247, 0.8453, 0.909], ["O", 0.6797, 0.8519, 0.6235], ["Be", 0.2665, 0.8618, 0.7031], ["La", 0.2037, 0.5104, 0.7308], ["O", 0.6641, 0.0111, 0.7439], ["La", 0.0798, 0.6031, 0.8725], ["O", 0.1854, 0.3261, 0.965], ["La", 0.0369, 0.3824, 0.8044], ["O", 0.4571, 0.5972, 0.6865], ["O", 0.5806, 0.2464, 0.8537], ["O", 0.1929, 0.2699, 0.7252], ["La", 0.2536, 0.4887, 0.6518], ["O", 0.0786, 0.464, 0.6861], ["O", 0.0213, 0.4917, 0.6225], ["O", 0.8353, 0.5248, 0.8957], ["O", 0.3175, 0.7797, 0.7236], ["O", 0.4883, 0.9911, 0.6233], ["O", 0.9265, 0.718, 0.6809], ["O", 0.7875, 0.6942, 0.7904], ["La", 0.7781, 0.9282, 0.7909], ["O", 0.6072, 0.411, 0.7984], ["O", 0.9553, 0.326, 0.7526], ["O", 0.5084, 0.5258, 0.8507], ["O", 0.2451, 0.2684, 0.7976], ["O", 0.8285, 0.162, 0.9632], ["Be", 0.1977, 0.2088, 0.6952], ["O", 0.4719, 0.0043, 0.9653], ["La", 0.9267, 0.7477, 0.73], ["La", 0.0399, 0.7761, 0.8106], ["La", 0.709, 0.493, 0.8485], ["O", 0.814, 0.1381, 0.9033], ["O", 0.3565, 0.1892, 0.9641], ["O", 0.4863, 0.5068, 0.6251], ["Be", 0.3462, 0.3303, 0.9511], ["O", 0.0134, 0.4984, 0.9631], ["O", 0.0405, 0.2203, 0.8402], ["O", 0.188, 0.8351, 0.6232], ["La", 0.893, 0.5015, 0.6608], ["La", 0.1922, 0.077, 0.7551], ["O", 0.5405, 0.1642, 0.9204], ["O", 0.7316, 0.498, 0.7469], ["La", 0.4995, 0.4286, 0.715], ["La", 0.2673, 0.3674, 0.87], ["O", 0.5265, 0.9647, 0.8753], ["La", 0.3624, 0.0543, 0.8879], ["Be", 0.5009, 0.1737, 0.9525], ["O", 0.3392, 0.2151, 0.6869], ["O", 0.6521, 0.4371, 0.6787], ["La", 0.0103, 0.1477, 0.9312], ["La", 0.4972, 0.7559, 0.8544], ["La", 0.4295, 0.529, 0.7949], ["La", 0.6429, 0.6324, 0.9283], ["La", 0.6983, 0.2436, 0.7619], ["La", 0.3715, 0.8469, 0.7744], ["La", 0.415, 0.1711, 0.8153], ["La", 0.1253, 0.955, 0.6598], ["La", 0.5506, 0.8803, 0.6989], ["O", 0.9379, 0.9686, 0.7463], ["La", 0.2592, 0.5438, 0.9342], ["O", 0.2736, 0.8292, 0.9187], ["Be", 0.3078, 0.8479, 0.9528], ["O", 0.7459, 0.9283, 0.8431], ["O", 0.4809, 0.6961, 0.9069], ["O", 0.0301, 0.9952, 0.8099], ["O", 0.2446, 0.5547, 0.8471], ["O", 0.9878, 0.9842, 0.6229], ["O", 0.3289, 0.15, 0.6246], ["O", 0.3386, 0.722, 0.9671], ["O", 0.1684, 0.9252, 0.7108], ["O", 0.3413, 0.8949, 0.6718], ["O", 0.8389, 0.6508, 0.6235], ["Be", 0.3398, 0.8525, 0.6368], ["O", 0.1244, 0.2959, 0.6224], ["O", 0.0548, 0.135, 0.6784], ["O", 0.9392, 0.5102, 0.8308], ["O", 0.4349, 0.1099, 0.766], ["O", 0.0269, 0.791, 0.8625], ["O", 0.4424, 0.5501, 0.7481], ["O", 0.175, 0.8435, 0.9678], ["O", 0.6449, 0.3126, 0.9658], ["O", 0.5281, 0.7812, 0.8009], ["O", 0.7628, 0.8965, 0.683], ["La", 0.8532, 0.0791, 0.6467], ["O", 0.1309, 0.0416, 0.906], ["La", 0.6011, 0.9495, 0.9257], ["La", 0.517, 0.1913, 0.6578], ["O", 0.7109, 0.1309, 0.6799], ["O", 0.3305, 0.3626, 0.9184], ["O", 0.1159, 0.8234, 0.7648], ["O", 0.8281, 0.6609, 0.9632], ["La", 0.8198, 0.353, 0.9294], ["Be", 0.134, 0.1588, 0.8216], ["Be", 0.7117, 0.5372, 0.7781], ["O", 0.3389, 0.7008, 0.6242], ["O", 0.2254, 0.5765, 0.7801], ["O", 0.6922, 0.3266, 0.6236], ["O", 0.4748, 0.4829, 0.9652], ["La", 0.9634, 0.9655, 0.8656], ["O", 0.7695, 0.1756, 0.8029], ["La", 0.9089, 0.1365, 0.7189], ["O", 0.0025, 0.9889, 0.9647], ["La", 0.6811, 0.6714, 0.6559], ["La", 0.0231, 0.8173, 0.9301], ["La", 0.7453, 0.1462, 0.8549], ["O", 0.0714, 0.4219, 0.9027], ["O", 0.6514, 0.8189, 0.9631], ["O", 0.3019, 0.9127, 0.8172], ["O", 0.2426, 0.1519, 0.8493]]}, "definitions": "The barrier for holes is the channel's valence edge less the insulator's, and that for electrons is the insulator's conduction edge less the channel's. By our own rule, the glass's valence edge passes over one filled level for every 20 anions, which in oxides usually puts it 0.2 to 0.7 eV under the highest, and with nitrogen can put it further. Its conduction edge passes over up to as many empty levels that are spread over fewer than ten atoms.", "run_times": ["r²SCAN and HSE06 on the channel's crystal (8 atoms): 8 s on 16 vCPUs (Intel Xeon).", "melt, quench and vibrations of the glass with PET-MAD, 6 runs (96 atoms): 1,559 to 2,398 s each on 4 vCPUs (AMD EPYC).", "r²SCAN relaxation of the glass in the DFT code, 6 runs (96 atoms): 263 to 1,312 s each on 16 vCPUs (Intel Xeon).", "levels of the glass in the DFT code, once with HSE06 and twice with dielectric-dependent PBE0, 6 runs (96 atoms): 370 to 572 s each on 16 vCPUs (Intel Xeon).", "melt and quench of the insulator on the channel with PET-MAD, 10 runs (276 atoms): 1,299 to 2,376 s each on 16 vCPUs (AMD EPYC).", "r²SCAN relaxation of the stack in the DFT code, 10 runs (372 atoms): 237 to 580 s each on 16 vCPUs (Intel Xeon)."]}